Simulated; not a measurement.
{"formula": "Ca2As", "space_group": "I4/mmm", "property": "orbital make-up of the electronic states", "method": {"name": "r²SCAN+rVV10, with Löwdin's projections of the states", "program": "our DFT code", "known_error": "In our tests on 61 crystals, our DFT code and VASP agreed within 0.05 eV on a centre and 1 point on a share nine times in ten, but another choice of orbitals often changes a share by 10 to 60% of itself, and typically moves a centre by 0.1 eV, or by 0.3 for an early metal's d and 0.7 for a metal's p."}, "notes": ["Our DFT code projects the states on free atoms' orbitals, made orthogonal by Löwdin's method, and our own script averages over energy, so counts and shares are approximate.", "A shell's centre is the mean energy of the middle 80% of its filled states, over all its element's atoms, and its marks are the means around their 10% and 90% points. Its count includes its share of the bonds, so a formally empty shell has one too.", "Energies are from the Fermi level, and states are counted down to −17 eV. A shell may have gaps between its marks, so its centre is a mean and needn't be a level. Weight in a distant band can pull a mark far out, and the centre too.", "Densities of states are of both spins, and are converged to about 5%, except beside narrow peaks and in dips. Those at the Fermi level are averaged over about 0.1 eV, so beside a steep edge they take in its tail.", "The empty d shell of Ca is projected on for the shares, and not for the counts.", "The d shell of Ca is wide enough to take in part of the neighbours' states, so its weight at the Fermi level can be too high."], "caution": "Some of these results are doubtful; see the notes after them.", "values": {"filled_shells": {"As 4s": {"electrons_per_atom": 1.8, "centre_eV": -10.69, "lower_mark_eV": -10.9, "upper_mark_eV": -9.7}, "As 4p": {"electrons_per_atom": 5.0, "centre_eV": -2.63, "lower_mark_eV": -3.7, "upper_mark_eV": -1.8}}, "states_at_the_fermi_level_per_eV_per_atom": 0.2, "mean_states_per_eV_per_atom_in_ranges_from_the_fermi_level": {"−1.5 to 0 eV": 0.22, "−0.3 to 0 eV": 0.3, "0 to 0.3 eV": 0.11, "0 to 1.5 eV": 0.51}, "shares_at_the_fermi_level_percent": {"Ca 3d": 45, "As 4p": 6, "As 4s": 1, "the rest": 48}, "states_at_the_fermi_level_per_eV_per_atom_of_its_element": {"Ca 3d": 0.14, "As 4s": 0.005, "As 4p": 0.034}}, "structure": {"cell": {"a": 4.529, "c": 15.754}, "sites": [["Ca", "4c", 0, 0.5, 0], ["Ca", "4e", 0, 0, 0.179], ["As", "4e", 0, 0, 0.3656]], "relaxed_in": "r²SCAN+rVV10", "starting_structure": "a calculated one from the Materials Project"}, "ground_state": {"method": "r²SCAN+rVV10", "program": "our DFT code", "energy_above_hull_meV_per_atom": 47, "magnetic_order": "none"}, "notes_on_the_results": {"notes": ["Within 1.5 eV of the Fermi level the density of states, per eV and atom and averaged over about 0.1 eV, is highest (1.21) at +1.45 eV. Within 1.5 eV of the Fermi level it is lowest (0.016) at −1.45 eV.", "The rest of the states lies in shells that aren't named, such as most elements' outer s, or in no orbital, as between the atoms. At the Fermi level it is so large that the named shells are a poor description. Most metals' empty p shells aren't projected on, so their neighbours' counts and shares take in part of that weight."]}, "run_times": {"this_property": ["Our DFT code, r²SCAN+rVV10 single point with density of states, 2 runs (6 atoms, 8×8×8 k-mesh, 15×15×15 k-mesh for the density of states): 14 to 16 s each on 16 vCPUs (AMD EPYC).", "Of these, the runs added for the analysis of the shells (methods run: r²SCAN+rVV10) used 3.7 vCPU-minutes.", "Of these, the runs added for the analysis of the Fermi level (methods run: r²SCAN+rVV10) used 4.3 vCPU-minutes.", "A calculation may also rest on runs that weren't added for it."]}}